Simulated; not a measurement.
{"formula": "La2Ru2Zn2C", "space_group": "C2/m", "property": "optical response and colour of a metal", "method": {"name": "r²SCAN", "program": "dft", "known_error": "In our tests on 21 metals, its reflectance near 633 nm missed the measured one by 4 percentage points in the median, but by 19 to 28 in copper, TiN and AuAl₂, and in an earlier test by 38 in VN."}, "notes": ["The spectrum is that of independent particles, without local fields or spin–orbit coupling. The free electrons' damping isn't calculated, but taken as 0.1 eV. The transitions between bands are smeared by 0.1 eV, and their lifetimes, which would smooth peaks and dips, are left out.", "A reflectance is a flat surface's at normal incidence, and the colour is that of its mirror reflection in daylight. They and ε are means over polarisations. The film is free-standing and has that mean ε, and the sunlight is AM1.5G. The sphere is far smaller than the wavelength, and a value for a range is a mean over photon energy.", "r²SCAN misplaces the f levels of La, so the transitions from or to them are unreliable.", "The lowest plasmon is taken as the first energy at which ε₁ rises through zero with an ε₂ under 2, or under 5 if that zero is sharp. The strongest peak of energy loss can lie far higher. Over 8 eV ε₁ often grazes zero, so the plasmon can be many eV wide, and another zero could have counted. Its energy hasn't been tested against measurement."], "structure": {"cell": {"a": 10.872, "b": 4.121, "c": 7.531, "beta": 127.16}, "sites": [["La", "4i", 0.4338, 0, 0.7096], ["Ru", "4i", 0.196, 0, 0.0675], ["Zn", "4i", 0.1427, 0, 0.6853], ["C", "2a", 0, 0, 0]], "relaxed_in": "r²SCAN", "starting_structure": "a calculated one from the Alexandria database"}, "values": {"unscreened_plasma_energy_of_free_electrons_eV": 3.37, "least_unscreened_plasma_energy_over_polarisations_eV": 2.56, "polarisation_of_plasmon_and_onset": "in the direction in which the crystal conducts best", "lowest_plasmon_eV": 12.61, "interband_onset_eV": null, "reflectance_percent": {"450 nm": 53, "550 nm": 53, "633 nm": 53, "650 nm": 53}, "permittivity_at_633_nm": {"ε1": 1.7, "ε2": 20}, "interband_ε2": {"0.5 eV": 54, "0.75 eV": 45, "1 eV": 38, "1.25 eV": 30, "1.5 eV": 23, "2 eV": 20, "3 eV": 16, "5 eV": 6.6}, "colour_CIELAB": {"L*": 78, "a*": 0, "b*": -1, "C*": 1}, "sunlight_absorbed_by_an_opaque_piece_percent": 43, "daylight_through_a_10_nm_film_percent": 22, "width_of_hyperbolic_range_eV": 0.0, "absorption_of_a_small_sphere_in_water_um2_per_um3": {"400 to 700 nm": 15, "700 to 1350 nm": 5.4}, "mean_interband_ε2_from_800_to_2500_nm": 37}, "ground_state": {"method": "r²SCAN", "program": "dft", "energy_above_hull_meV_per_atom": 29, "magnetic_order": "none"}, "notes_on_the_results": {"notes": ["The free electrons' plasma energy is 3.37 eV (3.9 along b, 3.5 at 12° from a and 2.6 at 49° from c). The plasmon is given for light polarised in the direction in which the crystal conducts best. That polarisation's ε₁ first rises through zero at 4.03 eV, but with an ε₂ of 6.1 that is too damped to count as a plasmon. The lowest zero that is sharp, or has little loss, is the plasmon at 12.61 eV.", "For light polarised in the direction in which the crystal conducts best, the ε₂ of the transitions between bands is already over 1 at 0.3 eV, the lowest energy that is looked at, so no onset is given. A clear window, in which it stays under 1 just above the plasmon, is looked for only where the plasmon lies under 5 eV.", "At 633 nm, by axis, ε is −1.8 + 22i at 13° from a, −0.33 + 19i along b and 7.1 + 21i at 50° from c. Depending on the polarisation, the reflectance runs from 50 to 55%, a contrast of 5 points.", "The absorption of a small sphere of it in water has no strong, clear peak between 0.5 and 5 eV, but rises to 72 μm² per μm³ by 5 eV. The sphere's plasmon needs ε₁ near −3.5 and a small ε₂.", "From 0.35 eV to 2.97 eV, ε₁ is negative for one polarisation and positive for another, and that is the widest of several such stretches. But to count as hyperbolic it has to be larger in size than ε₂ in both, and no such range is 0.05 eV wide. Within that stretch it comes nearest at 0.59 eV, where ε is −16 + 43i along b and 24 + 63i nearly perpendicular to the bc plane."]}, "run_times": {"this_property": ["r²SCAN single point with independent-particle optics (7 atoms, 450 k-points, 117 bands, k·p interpolation between the k-points): 1.8 min on 4 vCPUs (AMD EPYC)."]}}